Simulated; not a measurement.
{"formula": "YRh2Zn10", "space_group": "Fmmm", "property": "plasma frequency and Fermi velocity", "method": {"name": "r²SCAN", "program": "The DFT code and BoltzTraP2 26.3.1", "known_error": "In our tests on 28 metals, its plasma frequencies missed the measured ones by 13% in the median and were mostly too high, most of all in the magnets Fe and FeSn, at 1.7 and 2.6 times the measured."}, "notes": ["BoltzTraP2 interpolated the bands from 3541 irreducible k-points. The sums over the Fermi surface are at 300 K, without spin–orbit coupling. The plasma frequency is Drude's, unscreened. All electrons are taken to have one mean free path λ, which isn't calculated. Correlations that make electrons heavier are left out."], "values": {"plasma_frequency_eV": 5.08, "rms_fermi_velocity_1e5_m_per_s": 6.02, "resistivity_times_mean_free_path_1e-16_ohm_m2": 12.2, "lowest_plasma_frequency_eV": 4.81, "highest_plasma_frequency_eV": 5.41, "resistivity_times_mean_free_path_along_best_axis_1e-16_ohm_m2": 11.1, "resistivity_times_mean_free_path_along_worst_axis_1e-16_ohm_m2": 13.3}, "structure": {"cell": {"a": 5.369, "b": 12.264, "c": 12.169}, "sites": [["Y", "4a", 0, 0, 0], ["Rh", "8d", 0.25, 0, 0.25], ["Zn", "8e", 0.25, 0.25, 0], ["Zn", "16m", 0, 0.1087, 0.3905], ["Zn", "16m", 0, 0.1691, 0.1792]], "relaxed_in": "r²SCAN", "starting_structure": "a calculated one from the Alexandria database"}, "ground_state": {"method": "r²SCAN", "program": "dft", "energy_above_hull_meV_per_atom": 96, "magnetic_order": "none"}, "notes_on_the_results": {"notes": ["The plasma frequency is 5.41 eV along c, 5.02 along a and 4.81 along b, with a root mean square of 5.08. On their own k-mesh, these sums have 0.42 states per eV and atom at the Fermi level.", "The resistivity times λ is 11.1 × 10⁻¹⁶ Ω m² along c, 12.4 along a and 13.3 along b, with a harmonic mean of 12.2."]}, "run_times": {"this_property": ["r²SCAN single point with band energies, 10 runs (13 atoms, 256 k-points): from 17 s (bands at 71 k-points) to 91 s (bands at 1,771 k-points) on 16 vCPUs, summing to 7.0 min.", "BoltzTraP2, band interpolation and Boltzmann transport, 4 runs (13 atoms, 6 bands): from 5 s (71 irreducible k-points) to 13 s (1,323 irreducible k-points) on 4 vCPUs (Intel Xeon), summing to 31 s.", "BoltzTraP2, band interpolation and Boltzmann transport (13 atoms, 6 bands, 3,541 irreducible k-points): 37 s on 32 vCPUs (AMD EPYC).", "Together these used 2.2 vCPU-hours."]}}